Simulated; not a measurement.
{"formula": "BaAg2Se2", "space_group": "C2/c", "property": "band gap under pressure", "method": {"name": "r²SCAN+rVV10, from cells of slightly less and more volume with the shape and atoms relaxed, at 0 K", "program": "dft", "known_error": "In our tests of r²SCAN on nine mostly stiff crystals without moments, the gap's dE/d ln V was on average 1.0 eV from the measured one and its dE/dP 7 meV per GPa, though a soft crystal's error per GPa can be many times that."}, "notes": ["The remaining notes are on the crystal's structure and ground state.", "r²SCAN+rVV10 puts Cu's and Ag's filled d levels too high, so such a compound's gap is typically 0.6 to 1.1 eV too narrow, and can close."], "caution": "The crystal's structure or ground state is in some doubt; see the notes after the results.", "values": {"gap_slope_with_pressure_meV_per_GPa": 47.4, "gap_slope_with_log_volume_eV": -1.99, "least_direct_gap_slope_with_log_volume_eV": -2.6, "hydrostatic_bulk_modulus_GPa": 42.0}, "structure": {"cell": {"a": 5.086, "b": 16.735, "c": 6.633, "beta": 96.84}, "sites": [["Ag", "8f", 0.2347, 0.065, 0.1504], ["Ba", "4e", 0, 0.3183, 0.25], ["Se", "4e", 0, 0.6928, 0.25], ["Se", "4e", 0, 0.9354, 0.25]], "relaxed_in": "r²SCAN+rVV10", "starting_structure": "a calculated one from the Alexandria database"}, "ground_state": {"method": "r²SCAN+rVV10", "program": "dft", "energy_above_hull_meV_per_atom": 55, "band_gap_eV": 1.42, "magnetic_order": "none"}, "notes_on_the_results": {"notes": ["With 2% less and more volume (steps of 0.02 in ln V), and the shape and atoms relaxed, the pressure changes by +0.87 and −0.81 GPa, which is a bulk modulus of 42.0 GPa. Each 1% of volume changes a by 0.11%, b by 0.46% and c by 0.48%, and the angles too.", "The r²SCAN+rVV10 gap changes by +38 meV when squeezed and by −41 meV when stretched, so dE/d ln V is −1.99 eV and dE/dP is 47.4 meV per GPa.", "The least direct gap changes by +49 meV when squeezed and by −55 meV when stretched, so its dE/d ln V is −2.60 eV and its dE/dP is 61.9 meV per GPa.", "The remaining notes are on the crystal's structure and ground state.", "The crystal lies 55 meV per atom above another structure of this formula, one built by analogy with a form of BaAg₂Te₂, in space group Pnma."]}, "run_times": {"this_property": ["r²SCAN+rVV10 relaxation in a fixed cell, 9 runs (10 atoms, 162 k-points): from 7 s (2 steps) to 28 s (5 steps) on 16 vCPUs, summing to 2.5 min.", "r²SCAN+rVV10 single point with band energies, 3 runs (10 atoms, 36 k-points, bands at 49 k-points): 5 to 13 s each on 16 vCPUs, summing to 26 s.", "Together these used 47 vCPU-minutes."]}}